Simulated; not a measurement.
{"formula": "ZrSnF6", "space_group": "Cmme", "property": "relaxed structure and formation energy", "method": {"name": "r²SCAN+rVV10", "program": "dft", "known_error": "On layered crystals in our tests, it missed measured formation enthalpies by 0.08 eV per atom and volumes by 1.9% on average; but in 131 F-rich crystals, r²SCAN+rVV10, mostly without a U, made every volume smaller than the measured one, by 6% on average. Its competing phases and elements may have used any of our builds. Put on one zero, their energies agreed within 0.13 meV per atom in nine of ten, but about one magnetic run in fifty ended in another state."}, "notes": ["A learned potential took the relaxation's first steps, and DFT finished it. No distortion of lower symmetry was looked for, except any that an order of spins or orbitals brings, so the crystal may be unstable against one.", "The values with spin–orbit coupling rest on a further run, with no atom moved. All the others leave it out.", "The hull is built from a list of measured and predicted phases of these elements, in the same method. Most of those were relaxed by a learned potential and then loosely by DFT, which in a few left the potential's cell as it was.", "In our tests the cohesive energies of 22 transition metals missed by 0.4 eV per atom on average, and a compound carries its elements' errors in proportion.", "A label such as F1 counts that element's sites, in the structure's order.", "The gap of a halide in r²SCAN+rVV10 is typically 25 to 35% too narrow, by our tests."], "structure": {"cell": {"a": 7.385, "b": 11.405, "c": 5.23}, "sites": [["Zr", "4a", 0.25, 0, 0], ["Sn", "4g", 0, 0.25, 0.4847], ["F", "8m", 0, 0.0626, 0.8222], ["F", "16o", 0.1813, 0.1319, 0.2494]], "relaxed_in": "r²SCAN+rVV10", "before_relaxation": {"source": "a guess, made by putting other elements into another crystal's structure, and relaxing or resizing it with learned potentials", "space_group": "Cmme", "cell": {"a": 7.419, "b": 11.274, "c": 5.376}, "sites": [["Zr", "4a", 0.25, 0, 0], ["Sn", "4g", 0, 0.25, 0.4782], ["F", "8m", 0, 0.0672, 0.8342], ["F", "16o", 0.1825, 0.1303, 0.2508]]}}, "values": {"formation_energy_eV_per_atom": -3.468, "energy_above_hull_meV_per_atom": 7, "cohesive_energy_eV_per_atom": 5.31, "band_gap_eV": 4.54, "gap_is_direct": true, "least_direct_gap_eV": 4.54, "density_g_per_cm3": 4.88, "volume_Å3_per_atom": 13.77, "magnetic_order": "none", "formation_energy_with_spin_orbit_eV_per_atom": -3.463, "band_gap_with_spin_orbit_eV": 4.49, "least_direct_gap_with_spin_orbit_eV": 4.49, "dimensions_of_bonding": 2, "is_polar": false, "nearest_neighbours_Å": {"Zr–F": 2.05, "Sn–F": 2.26}, "neighbours": {"Zr": "8 F (4 at 2.05 and 4 at 2.19 Å)", "Sn": "6 F (4 at 2.26 and 2 at 2.77 Å) [4 more F at 3.05 Å]", "F1": "2 Zr at 2.19 Å (115° apart) and 1 Sn at 2.77 Å", "F2": "1 Zr at 2.05 Å and 1 Sn at 2.26 Å (Zr–F–Sn 158°)"}, "shortest_distances_of_other_pairs_Å": {"Zr–Zr": 3.69, "Sn–Sn": 3.7}, "lowest_mixture_of_other_formulas": [{"formula": "ZrF4", "space_group": "P2_1/c", "share_of_atoms": 0.625, "formation_energy_eV_per_atom": -4.088, "structure_is_from": "the Materials Project"}, {"formula": "SnF2", "space_group": "Pbcn", "share_of_atoms": 0.375, "formation_energy_eV_per_atom": -2.446, "structure_is_from": "our own calculations"}], "energy_above_that_mixture_meV_per_atom": 4}, "measured": ["Measured on SnZrF6 (phase not stated): density 4.21 g/cm³ (298 K).", "Measured on ZrSnF6 (P2/c): volume 13.83 Å³/atom (295 K, diffraction)."], "notes_on_the_results": {"notes": ["Through its 8 F, Zr shares edges with 2 Zr, and corners with 8 Sn. Through its 6 F, Sn shares corners with 8 Zr.", "The strongest bonds, judged by their lengths, form layers, and the shortest contact between those is Sn–F at 2.77 Å.", "The formation energy is relative to ω-Zr (lower in r²SCAN+rVV10 than its usual form), grey Sn and F₂ molecules.", "The crystal lies 7 meV per atom above another structure of this formula, a measured one (COD 1567866) in space group P2/c. That structure has a formation energy of −3.475 eV per atom and 13.4 Å³ per atom, and is listed with 16 atoms in its primitive cell. On its own mesh of k-points, that structure's gap is 4.3 eV in r²SCAN+rVV10.", "The SnF₂ in the mixture lies 5 meV per atom below a measured form, which is in space group C2/c (COD 1523455).", "The relaxed crystal is itself among the listed phases, one built by analogy with a form of PbZrF₆.", "No moments survive from a start with parallel spins.", "The band gap is direct, at the zone-boundary point k = (0, 1, 0.5). Here k is in the reciprocal axes of the conventional cell."]}, "run_times": {"relaxation_and_ground_state": ["The learned potential PET-MAD, first guess at the structure, which DFT may not use (16 atoms): 17 s on 4 vCPUs (AMD EPYC).", "r²SCAN+rVV10 single point, 2 runs (16 atoms): 7 s (36 k-points) and 12 s (54 k-points, spin-polarised) on 4 vCPUs (AMD EPYC).", "r²SCAN+rVV10 relaxation, 2 runs (16 atoms): 9 s (192 k-points, 2 steps) and 11 s (54 k-points, 9 steps) on 16 vCPUs (AMD EPYC).", "r²SCAN+rVV10 single point with band energies (16 atoms, 54 k-points, bands at 68 k-points): 11 s on 16 vCPUs (AMD EPYC).", "r²SCAN+rVV10 single point with band energies (16 atoms, 54 k-points, bands at 29 k-points): 11 s on 4 vCPUs (AMD EPYC).", "r²SCAN+rVV10+SOC single point with band energies (16 atoms, 36 k-points, bands at 11 k-points): 10 s on 16 vCPUs (AMD EPYC).", "Together these used 14 vCPU-minutes."]}}